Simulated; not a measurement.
{"film": "amorphous In–Si–Zn oxide (In:Si:Zn = 3:1:2)", "defect": "a proton", "series": "Protons in whole cells of amorphous oxides, from film to film", "method": "Plane-wave PAW DFT in our DFT code, at the one k-point (¼, ¼, ¼) and at the film's own fixed lattice. r²SCAN found the structures, with the middle of a smooth cutoff at 330 eV in the searches and then at 540 eV. HSE06, DD-PBE0 and HISS are single points at those structures, at 510 eV. DD-PBE0 has 1/ε∞ = 0.282 of exact exchange, by the film's calculated ε∞, and HISS is a double range-separated hybrid. An even number of electrons was relaxed without spin, and then tested for a lower magnetic state in r²SCAN, but not in the hybrids. \"HSE06, relaxed\" has each structure converged again in HSE06. The search alone was at the k-point (½, ½, ½). A site is named by the metals about its O in the perfect film. The proton was relaxed from three starts on every O, and from more on the lower ones, with no anneal of the film. The hydride was relaxed in holes throughout the cell, and again about the lowest. A minimum or a hop wasn't kept if its atoms that move over 0.5 Å are 20 or more, and form a chain across the cell, and so join their own images. A glass can relax for good when it's disturbed. So at low or limiting minima the defect was undone and the film relaxed, and any gain of over 0.05 eV was added back there, and at each minimum that is nearer to that film than to the first. That test can miss a gain, so a low site may still owe some of its depth to one. It can also find a gain that a form hadn't taken, which puts that form too high. At −1, H was also searched throughout the cell as a hydroxyl beside two electrons that metals trap, mostly by drawing two metals together as the O between them made way, or by making room for a lone pair on any Sn, Sb or Ge. That search was at (¼, ¼, ¼), and passed over any form whose undoing left the glass itself lower. Each such form has its own correction for images. It had no hops, so how fast it arises is unknown. Hops between those minima were then tried in rounds, the likeliest to carry the flow first, by nudged elastic bands or from guessed saddles, and each saddle was converged and relaxed down both sides. It gets the lesser of their gains, and lies no lower than either. A converged elastic band also joins its own ends, at its top, and a low one that failed to was run longer, with twice the images. A band can step over a narrow saddle or a gain, or pass through a minimum or a hop that spans the cell, and so may join its ends too low. The search paired only minima whose O lie within 3.5 Å in the perfect film, and tried at most two hops between two O. But the film can shift two O together, so a last stage also allowed pairs whose O lie further apart, and any hop that was guessed to be low. It tried those that were likely to lower the way across, in up to six rounds. The long-range barrier is the top of the lowest way that was found from a site to its own periodic image, over the cell's lowest site, without the zero-point energy. The diffusivity D is that of one defect in equilibrium on the whole periodic network, as the mean of three axes. The search aims at the lowest way in any direction, so D is often that of one channel, which repeats from cell to cell. Rates are from harmonic transition-state theory with quantum modes and no thermal expansion, times Skodje and Truhlar's tunnelling factor for a parabolic barrier. A prefactor is one saddle's rate divided by exp(−barrier/kT), so it includes the zero-point energy, which the barrier leaves out. Every method's rate has r²SCAN's prefactor, in which any other mode within 15 cm⁻¹ of zero counts as 15. The modes are the whole cell's, at the search's settings. A site's share of the time includes its vibrations' free energy, and a rate from the lowest site counts only for that site's share. Only the sites and saddles that matter most were converged at 540 eV, and have their own hybrids and modes. The rest keep the search's energies, moved as those moved on average, though a hybrid can reorder them by a few tenths of an eV. A step's free energy is never taken as lower than that of either end. Where unconverged minima more than halved D in that way, the weightiest were converged too. A missed hop would make D too low, and a missed deeper site too high. A real film also has rarer and deeper sites than one cell, and other defects that trap, so fewer defects should move more slowly there. A formation energy has the Fermi level at the same method's conduction edge, with the atoms at rest, counts O from ½O₂ and H from ½H₂, and has Kumagai and Oba's correction for a charge's images, as the mean over the cell's converged structures at that charge. The level is the Fermi level at which the lowest forms that were found at the two charges tie, wherever they lie in the cell. It's counted from that edge, so one in the gap is negative. D at the edge is for the Fermi level at the conduction edge, if the proton freely becomes the cell's lowest hydride or, where that was searched, its lowest hydroxyl beside two trapped electrons, which are assumed not to move. It counts H's own three modes in each. A hydride can in fact hop, which may raise it by several decades where the (+1/−1) level is in the gap, while a lower form at −1 would lower it. A metal counts as bonded to O and to H within 2.65 and 2.45 Å for In, 2.15 and 1.95 Å for Si and 2.5 and 2.25 Å for Zn. A bond to O is broken or made if it passes that by 0.15 Å on both sides.", "film's_making": "The film is modelled by 6 cubic and periodic cells of 145 atoms, with no surface and no hydrogen of their own. They're fully oxidised (In at +3, Si at +4, Zn at +2), so no cation dopes them, and they have no carriers. A learned potential cooled each from a melt, at 30 K/ps from 1,900 to 700 K, at no pressure. Its cations began mixed at random, and cells so small can't show whether they would separate. r²SCAN relaxed the cells to zero pressure, though a cube keeps a shear stress, mostly of 1 to 2 GPa, and aged them: it put a vacancy (neutral, and +2) or a proton at each O, or a hydride beside each metal atom, relaxed, undid that and relaxed again, and kept forms that were over 0.04 eV lower with no O–O or metal–metal bond. A wider search can still find lower ones. A sputtered or ALD film isn't made so, and its structure may differ.", "known_errors": "The following tests are of the same methods in amorphous In–Ga–Zn oxides, and not in this film. In six cells of different compositions, r²SCAN's search went on with more starts at every O and about 70% more hops, but within its limits on which minima it pairs. That moved the barrier by at most 0.04 eV (3%), and D at 300 °C by at most 0.4 of a decade. An anneal by a learned potential, of 32 ps at up to 900 K, then led to a deeper site in two, by 0.12 and 0.18 eV (9 and 15% of the barrier, and about a decade in D), or in all six, by up to 0.5, if changes that span the cell count. In 14 cells the lowest site and the two weightiest saddles were converged again in a cell eight times as large, in r²SCAN at the lower cutoff and with no new search. The heights of 27 saddles moved by 0.12 eV (root mean square; 9% of the mean barrier), and by up to 0.3, while 1 didn't converge. None of those cells was of lowered density. Some of a site's depth in a hybrid may be a gain of the film's that r²SCAN lacks. The remaining tests were of single hops in such films. At the full cutoff and with opposite finite differences, 12 hops' r²SCAN prefactors moved by 0.08 of a decade (root mean square; 20%), but the harmonic approximation itself wasn't tested. At the same structures, 31 r²SCAN barriers differed in VASP by 0.05 eV (root mean square; 6%). Against the RPA at the same structures, 36 barriers of defects with H were on average 12% lower in r²SCAN, and 7 to 8% in HSE06 and DD-PBE0, while HISS's scattered by 12%. For 24 of bare vacancies, the root mean square difference was 5% in HSE06 and DD-PBE0, 10% in r²SCAN and 14% in HISS.", "lab_check": "Nothing that this method gives for defects in this film has been checked against measurements. Against six measured amorphous oxides with Sn or Mg, HSE06's gaps were on average 31% too narrow, and HISS's and DD-PBE0's 12 and 15% off (root mean squares). What follows is of the same method in oxides of In, Ga and Zn alone. For H⁺ in crystalline In₂O₃, HSE06's diffusivity at 450 °C was 6 times the measured one, within our bar of 30 times, but its activation energy was 44% (0.21 eV) too high, which misses our bar of 25%. In amorphous InGaZnO₄, HSE06's diffusivity (a geometric mean of eight cells) was off from four measured ones by a factor of 12 (from the logarithms' root mean square), within the bar of 30, being about 12 times too low at 100 °C and 19 times too high at 400. Its activation energy was 54% (0.44 eV) over the slope through those four, which misses the bar of 25%, and the other methods' were 46 to 68% over. The search was widened after the first comparison, in which HSE06 had a factor of 14 and 61%. The four are from one study, by way of a later paper's figure, of films rich in H whose ratio we took to be 1:1:1, and don't lie on one line: deuterium's slope up to 200 °C is 0.89 eV, and H's from 300 °C is 1.29. In crystalline ZnO, where we set no bar as measured slopes disagree, HSE06's diffusivity at 300 °C was about 85 times two measured ones, which traps may lower. Models of films' anneals and transistors' drift that were built on like calculations have missed their tests against measurements.", "cell": {"name": "cell 1", "atoms": "In30 Si10 Zn20 O85", "side_Å": 12.18, "film's_density_g/cm³": 5.81, "defects_per_cm³": "6e+20"}, "search": "387 relaxations and 360 tried hops gave 303 minima and 224 saddles that were kept. Of those, 7 sites and 12 tops were converged at 540 eV and kept, which in r²SCAN at 300 °C have 98% of the defect's time and 82% of the resistance. The main ones are given.", "lowest_sites": [{"site": "O 136 (In3)", "hydrogen": [{"nearest_O_Å": 0.987, "next_O_Å": 1.81, "between_those_O_Å": 2.73, "nearest_O's_metals": "In at 2.12 Å (6 O), In at 2.15 Å (6 O), In at 2.39 Å (6 O)", "Bader_charge_e": 0.62}], "film's_change": {"furthest_move": "O by 0.68 Å", "move_over_0.5_Å": "1 O", "bonds_broken": "1 In–O and 2 Zn–O", "bonds_made": "2 In–O and 1 Zn–O"}, "over_the_lowest_eV": {"r²SCAN": 0.0, "HSE06": 0.0, "DD-PBE0": 0.0, "HISS": 0.09, "HSE06, relaxed": 0.0}, "share_of_the_defect's_time_in_r²SCAN": {"100 °C": "93%", "400 °C": "63%"}}, {"site": "O 68 (In2Zn)", "hydrogen": [{"nearest_O_Å": 0.986, "next_O_Å": 1.86, "between_those_O_Å": 2.81, "nearest_O's_metals": "Zn at 2.10 Å (5 O), In at 2.27 Å (6 O), In at 2.30 Å (5 O)", "Bader_charge_e": 0.61}], "film's_change": {"furthest_move": "O by 0.73 Å", "move_over_0.5_Å": "1 O and 1 Zn", "bonds_made": "1 Si–O and 1 Zn–O"}, "over_the_lowest_eV": {"r²SCAN": 0.13, "HSE06": 0.11, "DD-PBE0": 0.13, "HISS": 0.34, "HSE06, relaxed": 0.11}, "share_of_the_defect's_time_in_r²SCAN": {"100 °C": "6%", "400 °C": "18%"}}, {"site": "O 97 (In3Zn)", "hydrogen": [{"nearest_O_Å": 0.998, "next_O_Å": 1.68, "between_those_O_Å": 2.66, "nearest_O's_metals": "In at 2.10 Å (6 O), In at 2.15 Å (6 O)", "Bader_charge_e": 0.62}], "film's_change": {"furthest_move": "Zn by 0.82 Å", "move_over_0.5_Å": "4 Zn, 2 O and 1 In", "bonds_broken": "6 Zn–O", "bonds_made": "1 In–O and 4 Zn–O"}, "over_the_lowest_eV": {"r²SCAN": 0.2, "HSE06": 0.05, "DD-PBE0": 0.02, "HISS": 0.0, "HSE06, relaxed": 0.05}, "share_of_the_defect's_time_in_r²SCAN": {"100 °C": "0%", "400 °C": "0%"}}], "lowest_way_across_in_r²SCAN": {"steps": 17, "sites": "O 86 (In4), O 136 (In3), O 105 (In3), O 72 (In2Zn2), O 113 (InZn3), O 63 (In4), O 86 (In4)"}, "limiting_steps": [{"step": "the proton turns on its O", "top": "a saddle", "sites": ["In4"], "H_moves_Å": 1.55, "film's_change": {"furthest_move": "O by 0.98 Å", "move_over_0.5_Å": "4 O and 4 In", "bonds_broken": "5 In–O", "bonds_made": "3 In–O and 2 Zn–O"}, "hydrogen": [{"nearest_O_Å": 0.966, "next_O_Å": 2.04, "between_those_O_Å": 2.65, "nearest_O's_metals": "In at 2.09 Å (5 O), In at 2.14 Å (6 O), In at 2.57 Å (8 O)", "Bader_charge_e": 0.55}], "atoms_within_3.5_Å_of_the_moving_H_xyz": "H 0.00 0.00 0.00; O -0.70 -0.52 0.42; O -0.24 2.01 -0.25; In 0.56 -0.07 -2.21; In -0.25 0.40 2.24; O 1.22 -1.83 -1.03; O 1.91 0.39 1.53; O -1.59 0.08 -2.03; In -0.16 -2.59 0.29; In -2.37 1.31 -0.26; O 2.45 0.57 -1.84; O -2.46 0.65 1.84; O 0.81 -2.24 2.12; In 3.00 1.36 -0.03", "imaginary_wavenumber_cm⁻¹": 207, "over_the_lowest_site_eV": {"r²SCAN": 1.32, "HSE06": 1.28, "DD-PBE0": 1.28, "HISS": 1.38, "HSE06, relaxed": 1.28}, "prefactor_from_r²SCAN's_lowest_site_THz": {"100 °C": 7.6, "200 °C": 7.9, "300 °C": 8.3, "400 °C": 8.6}, "share_of_the_network's_resistance_in_r²SCAN": {"100 °C": "48%", "400 °C": "30%"}, "sets_the_barrier_in": ["r²SCAN", "HSE06", "DD-PBE0", "HISS", "HSE06, relaxed"]}, {"step": "the film rearranges about the defect", "top": "a saddle", "sites": ["In4"], "H_moves_Å": 0.33, "film's_change": {"furthest_move": "O by 0.76 Å", "move_over_0.5_Å": "1 O and 3 In", "bonds_broken": "2 In–O", "bonds_made": "3 In–O"}, "hydrogen": [{"nearest_O_Å": 1.027, "next_O_Å": 1.49, "between_those_O_Å": 2.5, "nearest_O's_metals": "In at 2.08 Å (6 O), In at 2.22 Å (6 O), In at 2.53 Å (7 O), In at 2.63 Å (6 O)", "Bader_charge_e": 0.6}], "atoms_within_3.5_Å_of_the_moving_H_xyz": "H 0.00 0.00 0.00; O -0.42 -0.88 0.34; O 0.31 1.41 -0.36; In 0.63 -0.69 -2.07; In 0.05 -0.33 2.29; In -2.36 0.67 -0.19; O -1.51 -0.48 -1.99; O 2.14 -0.15 1.50; O -2.30 -0.04 1.88; O 1.41 -2.45 -0.98; In -0.02 -3.06 0.31; In 2.95 0.87 -0.17; In -0.10 2.84 1.18; O 2.56 -0.04 -1.96; O 0.16 1.69 2.92; In 0.04 2.86 -1.96", "imaginary_wavenumber_cm⁻¹": 54, "over_the_lowest_site_eV": {"r²SCAN": 1.38, "HSE06": 1.36, "DD-PBE0": 1.37, "HISS": 1.51, "HSE06, relaxed": 1.36}, "prefactor_from_r²SCAN's_lowest_site_THz": {"100 °C": 19.0, "200 °C": 15.0, "300 °C": 13.0, "400 °C": 12.0}, "share_of_the_network's_resistance_in_r²SCAN": {"100 °C": "10%", "400 °C": "9%"}}, {"step": "the proton turns on its O", "top": "a saddle", "sites": ["In4"], "H_moves_Å": 1.72, "film's_change": {"furthest_move": "In by 0.46 Å", "bonds_broken": "1 In–O"}, "hydrogen": [{"nearest_O_Å": 0.963, "next_O_Å": 2.02, "between_those_O_Å": 2.75, "nearest_O's_metals": "In at 2.08 Å (5 O), In at 2.10 Å (6 O)", "Bader_charge_e": 0.56}], "atoms_within_3.5_Å_of_the_moving_H_xyz": "H 0.00 0.00 0.00; O -0.26 -0.62 0.69; O 0.24 2.01 0.06; O -0.97 0.11 -1.78; In 1.18 -0.06 -1.96; In -1.92 1.44 -0.02; In 0.36 0.48 2.34; O 1.80 -1.81 -0.81; In 0.43 -2.60 0.49; O -1.92 0.74 2.04; O 2.49 0.41 1.73; In -2.19 -1.69 -1.50; O -3.15 -0.49 -0.10; O -0.58 -3.03 -1.50", "imaginary_wavenumber_cm⁻¹": 120, "over_the_lowest_site_eV": {"r²SCAN": 1.34, "HSE06": 1.28, "DD-PBE0": 1.28, "HISS": 1.38, "HSE06, relaxed": 1.28}, "prefactor_from_r²SCAN's_lowest_site_THz": {"100 °C": 2.7, "200 °C": 2.8, "300 °C": 2.9, "400 °C": 3.0}, "share_of_the_network's_resistance_in_r²SCAN": {"100 °C": "9%", "400 °C": "7%"}}], "long-range_barrier_eV": {"r²SCAN": 1.32, "HSE06": 1.28, "DD-PBE0": 1.28, "HISS": 1.38, "HSE06, relaxed": 1.28}, "its_range_across_methods": {"eV": 0.1, "percent_of_their_mean": 8}, "that_barrier_plus_the_lowest_site's_formation_energy_eV": {"r²SCAN": 0.06, "HSE06": 0.22, "DD-PBE0": 0.63, "HISS": 0.56, "HSE06, relaxed": 0.25}, "level_(+1/−1)_between_the_lowest_forms,_with_H⁻_alone_at_−1,_from_the_conduction_edge_eV": {"r²SCAN": 1.15, "HSE06": 0.99, "DD-PBE0": 0.56, "HISS": 0.66, "HSE06, relaxed": 0.96}, "that_level_with_the_lower_of_H⁻_and_a_hydroxyl_beside_two_trapped_electrons_eV": {"r²SCAN": 0.97, "HSE06": 0.75, "DD-PBE0": 0.33, "HISS": 0.45, "HSE06, relaxed": 0.71}, "methods_agree_on_that_one's_sign": true, "diffusivity": {"100 °C": {"log10_of_D_in_cm²/s": {"r²SCAN": -19.3, "HSE06": -18.8, "DD-PBE0": -18.8, "HISS": -19.3, "HSE06, relaxed": -18.8}, "range_in_decades": 0.6, "log10_of_D_at_the_edge": "the same", "proton's_over_deuteron's_in_r²SCAN": 1.1}, "200 °C": {"log10_of_D_in_cm²/s": {"r²SCAN": -15.5, "HSE06": -15.1, "DD-PBE0": -15.1, "HISS": -15.4, "HSE06, relaxed": -15.1}, "range_in_decades": 0.4, "log10_of_D_at_the_edge": "the same", "proton's_over_deuteron's_in_r²SCAN": 1.1}, "300 °C": {"log10_of_D_in_cm²/s": {"r²SCAN": -13.1, "HSE06": -12.7, "DD-PBE0": -12.7, "HISS": -12.9, "HSE06, relaxed": -12.7}, "range_in_decades": 0.4, "log10_of_D_at_the_edge": "the same", "proton's_over_deuteron's_in_r²SCAN": 1.2}, "400 °C": {"log10_of_D_in_cm²/s": {"r²SCAN": -11.4, "HSE06": -11.1, "DD-PBE0": -11.0, "HISS": -11.1, "HSE06, relaxed": -11.1}, "range_in_decades": 0.3, "log10_of_D_at_the_edge": "the same", "proton's_over_deuteron's_in_r²SCAN": 1.2}}, "Arrhenius_fit_of_D": {"activation_energy_eV": {"r²SCAN": 1.32, "HSE06": 1.28, "DD-PBE0": 1.29, "HISS": 1.36, "HSE06, relaxed": 1.28}, "log10_of_D0_in_cm²/s": {"r²SCAN": -1.5, "HSE06": -1.4, "DD-PBE0": -1.3, "HISS": -0.9, "HSE06, relaxed": -1.5}}, "notes": ["The defect was undone at 45 minima of charge +1, and the film gained under 0.05 eV at each.", "At 1 of these sites and saddles the modes failed, or didn't suit a minimum or a saddle, so the others' stand in."], "run_times": ["rough r²SCAN relaxations of a search, in our DFT code, 51 runs (145 atoms): 33 to 451 s each on 4 vCPUs (AMD EPYC, Intel Xeon).", "rough r²SCAN searches for saddles, from guesses or nudged elastic bands, with their descents, in our DFT code, 359 runs (146 atoms): 112 to 4,941 s each on 4 vCPUs (AMD EPYC, Intel Xeon).", "r²SCAN relaxation and single point, in our DFT code, 8 runs (146 atoms): 132 to 456 s each on 8 vCPUs (AMD EPYC, Intel Xeon).", "single points in HSE06, DD-PBE0, HISS, with the search for lower states, in our DFT code, 17 runs (146 atoms): 35 to 57 s each on one H100.", "HSE06 relaxation and single point, in our DFT code, 8 runs (146 atoms): 20 to 32 s each on one H100.", "the whole cell's rough r²SCAN force constants, by finite differences, in our DFT code, 16 runs (146 atoms): 94 to 135 s each on one H100.", "r²SCAN saddle search and single point, in our DFT code, 9 runs (146 atoms): 141 to 601 s each on 8 vCPUs (AMD EPYC, Intel Xeon).", "HSE06 saddle search and single point, in our DFT code, 9 runs (146 atoms): 26 to 36 s each on one H100.", "the molecule H₂ in each method, in our DFT code (2 atoms): 59 s on one H200."]}